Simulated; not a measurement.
{"material": "amorphous P₂Zn₂O₇ on 4H-SiC", "family": "amorphous insulators on GaN and silicon carbide", "design": {"channel": "4H-SiC", "host": "P", "guest": "Zn", "share": 0.5, "nitrogen": 0}, "what": "one cell of amorphous P₂Zn₂O₇", "formula": "Zn22O77P22", "method": "Quenched from the melt with the learned potential PET-MAD, which also gave the vibrations, and relaxed with its cell in r²SCAN (our DFT code). The gap with vibrations is from one snapshot, so its difference from the gap at rest is noisy. A gap is at Γ. It passes over one filled level for every 20 anions, and up to as many empty ones that are spread over fewer than ten atoms. The optical permittivity is from r²SCAN in VASP.", "check_against_measurements": {"summary": "Barriers for holes were compared with 18 photoemission values from three groups, mostly of simple oxides on GaN. A change of insulator within one group's values was 0.63 eV off, against 1.03 eV for predicting no change, but among the metal oxides alone it was hardly better than predicting no change. Barriers for electrons failed the same check (1.6 eV off, no better than no change), and oxynitrides, the interface's own dipole and the other properties are unchecked.", "properties": {"barrier for holes": {"bar": "missed, with an error in a change of 0.63 eV, where 0.5 was allowed and predicting no change gives 1.03", "least_change_taken_as_resolved": "0.65 eV"}}, "failed": {"barrier for electrons": "an error in a change of 1.63 eV, against a bar of 0.50 and 1.60 for predicting no change"}}, "known_limit": "Against 12 measured cases on GaN and SiC, ten of this method's conduction edges were within about 0.8 eV, as often high as low. MgO's was about 3 eV too low, and that of an oxide of Al and Ti 1.5 eV too high. So a change in the barrier for electrons between insulators was no better than predicting none.", "caveats": ["By our own rule, a cell is partly crystallised if its cations' strongest Bragg peak is over half a perfect crystal's. Glassy ones have 0.15 to 0.4 of it, and some lie between.", "The hybrid's gaps of these glasses can miss those of real films by about 2 eV either way. Silica's is 9.9 eV against a measured 8.9 (Afanas'ev and Stesmans, 2000), and MgO's barriers on GaN are 2.3 eV for holes and 0.1 for electrons, against a measured 1.2 and 2.8 (Supardan and colleagues, 2019)."], "quench_ps": 15.6, "partly_crystallised": false, "density_g_cm3": 3.167, "optical_permittivity_zz": 2.443, "gap_ev": {"r2scan": 3.98, "hse06": 5.317, "dielectric_dependent_pbe0": 7.764, "dielectric_dependent_pbe0_with_vibrations": 7.562}, "cations": {"P": {"anions_around": 4.0, "median_bond_angstrom": 1.527}, "Zn": {"anions_around": 3.955, "median_bond_angstrom": 1.95}}, "largest_force_left_ev_angstrom": 0.047, "structure_from_learned_potential": {"lattice_angstrom": [[12.078, 0.0, 0.0], [0.0, 12.078, 0.0], [0.0, 0.0, 12.078]], "sites_fractional": [["O", 0.2255, 0.8193, 0.2372], ["O", 0.2772, 0.4284, 0.0213], ["O", 0.9193, 0.7252, 0.5029], ["Zn", 0.9705, 0.3357, 0.728], ["Zn", 0.5424, 0.6134, 0.8642], ["Zn", 0.3918, 0.9718, 0.4273], ["P", 0.8493, 0.8148, 0.4539], ["O", 0.641, 0.7842, 0.0848], ["O", 0.2853, 0.7034, 0.6146], ["O", 0.6834, 0.1226, 0.8799], ["Zn", 0.8299, 0.092, 0.4323], ["P", 0.4408, 0.2244, 0.0399], ["O", 0.1796, 0.9767, 0.1004], ["Zn", 0.8546, 0.5823, 0.54], ["O", 0.0796, 0.0353, 0.9292], ["O", 0.571, 0.4089, 0.2923], ["P", 0.6112, 0.5631, 0.5682], ["O", 0.4779, 0.1073, 0.0264], ["P", 0.99, 0.0982, 0.6434], ["O", 0.8367, 0.7955, 0.1412], ["O", 0.1266, 0.5847, 0.5363], ["P", 0.5838, 0.1321, 0.434], ["P", 0.1915, 0.1049, 0.3286], ["O", 0.7302, 0.3139, 0.2117], ["P", 0.9336, 0.7805, 0.2256], ["O", 0.1433, 0.3915, 0.4506], ["P", 0.5172, 0.8058, 0.0336], ["O", 0.446, 0.6257, 0.2562], ["O", 0.0998, 0.5419, 0.9904], ["O", 0.4824, 0.0922, 0.5059], ["O", 0.0286, 0.8557, 0.1741], ["O", 0.9645, 0.5024, 0.4366], ["P", 0.1658, 0.9527, 0.9623], ["O", 0.4983, 0.0806, 0.777], ["O", 0.9361, 0.3543, 0.2252], ["O", 0.5159, 0.5941, 0.4942], ["O", 0.6958, 0.9175, 0.2384], ["P", 0.6747, 0.4302, 0.2273], ["O", 0.385, 0.8237, 0.7467], ["O", 0.3144, 0.0812, 0.3178], ["O", 0.6365, 0.4707, 0.1053], ["O", 0.4408, 0.8415, 0.1254], ["P", 0.1908, 0.5171, 0.0735], ["Zn", 0.4086, 0.4534, 0.7077], ["Zn", 0.4178, 0.9485, 0.8416], ["Zn", 0.4277, 0.4833, 0.3009], ["O", 0.9636, 0.6625, 0.2371], ["Zn", 0.1643, 0.6872, 0.9466], ["O", 0.0207, 0.4306, 0.6203], ["O", 0.1212, 0.8359, 0.9615], ["O", 0.8585, 0.2078, 0.0923], ["O", 0.2527, 0.9384, 0.5034], ["Zn", 0.8045, 0.2377, 0.9427], ["O", 0.2939, 0.4109, 0.8127], ["Zn", 0.4162, 0.2261, 0.2874], ["P", 0.7271, 0.8727, 0.1288], ["Zn", 0.8019, 0.9405, 0.6737], ["O", 0.3406, 0.3562, 0.3458], ["O", 0.712, 0.5183, 0.5083], ["O", 0.6348, 0.2385, 0.4769], ["O", 0.5505, 0.2959, 0.0461], ["O", 0.7827, 0.7963, 0.7258], ["O", 0.1481, 0.2021, 0.2672], ["Zn", 0.1825, 0.3574, 0.2878], ["P", 0.2572, 0.6064, 0.5339], ["O", 0.3079, 0.5007, 0.58], ["O", 0.6916, 0.6502, 0.8417], ["O", 0.1554, 0.4716, 0.1847], ["O", 0.5264, 0.465, 0.9272], ["O", 0.1703, 0.2794, 0.9227], ["O", 0.749, 0.9585, 0.0422], ["Zn", 0.5829, 0.3229, 0.5973], ["O", 0.8581, 0.173, 0.2981], ["O", 0.0832, 0.0071, 0.602], ["O", 0.5422, 0.1414, 0.3147], ["Zn", 0.4194, 0.1527, 0.6509], ["P", 0.7455, 0.6778, 0.7322], ["O", 0.3692, 0.2489, 0.1378], ["O", 0.48, 0.6994, 0.9816], ["P", 0.6253, 0.1196, 0.7641], ["O", 0.645, 0.6687, 0.6393], ["O", 0.9278, 0.2698, 0.8551], ["O", 0.1234, 0.9953, 0.2943], ["O", 0.9308, 0.1449, 0.5431], ["O", 0.756, 0.5153, 0.2662], ["P", 0.0631, 0.4697, 0.5097], ["P", 0.2717, 0.3482, 0.9164], ["O", 0.3782, 0.2683, 0.9337], ["Zn", 0.054, 0.1778, 0.8739], ["P", 0.6093, 0.4036, 0.9954], ["P", 0.8548, 0.2585, 0.2066], ["P", 0.1999, 0.037, 0.5563], ["O", 0.4146, 0.3078, 0.6152], ["O", 0.909, 0.8458, 0.3326], ["O", 0.4816, 0.853, 0.4021], ["Zn", 0.3163, 0.3565, 0.5031], ["P", 0.1478, 0.9056, 0.2007], ["O", 0.5355, 0.8985, 0.9467], ["O", 0.1646, 0.1217, 0.4554], ["Zn", 0.3487, 0.718, 0.1789], ["O", 0.7332, 0.7781, 0.4276], ["O", 0.29, 0.6395, 0.4202], ["O", 0.5704, 0.4732, 0.6526], ["O", 0.8565, 0.9283, 0.5091], ["O", 0.0591, 0.1892, 0.6982], ["P", 0.3345, 0.7104, 0.7406], ["Zn", 0.45, 0.7027, 0.395], ["O", 0.6211, 0.2385, 0.7254], ["O", 0.2795, 0.9723, 0.9172], ["O", 0.8329, 0.5941, 0.6982], ["Zn", 0.6282, 0.8901, 0.3807], ["O", 0.9214, 0.0328, 0.7238], ["O", 0.268, 0.0999, 0.6381], ["Zn", 0.9165, 0.5045, 0.275], ["Zn", 0.6168, 0.0348, 0.9939], ["O", 0.6747, 0.0412, 0.436], ["O", 0.6791, 0.0393, 0.6853], ["O", 0.4228, 0.6185, 0.7506], ["O", 0.714, 0.3693, 0.9414], ["O", 0.2558, 0.627, 0.0814], ["O", 0.2343, 0.6853, 0.809]]}, "structure_after_r2scan": {"lattice_angstrom": [[12.014, -0.331, -0.258], [-0.331, 11.88, 0.038], [-0.258, 0.038, 12.328]], "sites_fractional": [["O", 0.2196, 0.8145, 0.2358], ["O", 0.289, 0.4254, 0.0104], ["O", 0.9131, 0.7324, 0.5099], ["Zn", 0.9845, 0.3308, 0.7304], ["Zn", 0.5462, 0.6191, 0.8664], ["Zn", 0.3886, 0.9744, 0.4255], ["P", 0.8467, 0.8194, 0.453], ["O", 0.6272, 0.7926, 0.1026], ["O", 0.2921, 0.7005, 0.6126], ["O", 0.688, 0.1258, 0.8832], ["Zn", 0.8337, 0.0996, 0.4324], ["P", 0.4494, 0.2188, 0.0343], ["O", 0.1777, 0.9717, 0.0978], ["Zn", 0.8531, 0.5845, 0.5527], ["O", 0.0695, 0.0162, 0.9271], ["O", 0.5505, 0.3973, 0.2677], ["P", 0.6096, 0.5697, 0.5763], ["O", 0.4781, 0.0987, 0.0232], ["P", 0.999, 0.1028, 0.6382], ["O", 0.8224, 0.796, 0.1571], ["O", 0.1251, 0.5851, 0.5324], ["P", 0.5841, 0.1416, 0.4405], ["P", 0.1938, 0.1067, 0.3225], ["O", 0.7212, 0.3095, 0.2174], ["P", 0.9266, 0.7816, 0.2342], ["O", 0.1218, 0.395, 0.4385], ["P", 0.5097, 0.8052, 0.0336], ["O", 0.441, 0.6339, 0.2583], ["O", 0.1038, 0.5193, 0.9795], ["O", 0.4838, 0.0962, 0.5093], ["O", 0.0207, 0.8523, 0.1736], ["O", 0.9466, 0.5041, 0.449], ["P", 0.1618, 0.9428, 0.9628], ["O", 0.4993, 0.083, 0.7789], ["O", 0.9286, 0.3653, 0.2326], ["O", 0.5124, 0.5993, 0.5028], ["O", 0.7, 0.9334, 0.2474], ["P", 0.664, 0.4244, 0.2234], ["O", 0.3792, 0.8244, 0.7558], ["O", 0.3163, 0.0874, 0.3158], ["O", 0.6446, 0.4685, 0.1008], ["O", 0.4247, 0.842, 0.1099], ["P", 0.1995, 0.5058, 0.0619], ["Zn", 0.4059, 0.4506, 0.7106], ["Zn", 0.412, 0.9529, 0.8508], ["Zn", 0.4181, 0.487, 0.2906], ["O", 0.9516, 0.6621, 0.2474], ["Zn", 0.1599, 0.6724, 0.9319], ["O", 0.0257, 0.4239, 0.6186], ["O", 0.1245, 0.8197, 0.9653], ["O", 0.8495, 0.2182, 0.0955], ["O", 0.2471, 0.9375, 0.4974], ["Zn", 0.8142, 0.2499, 0.9421], ["O", 0.2912, 0.3951, 0.8069], ["Zn", 0.427, 0.2386, 0.2826], ["P", 0.7221, 0.8814, 0.1422], ["Zn", 0.8005, 0.9426, 0.6699], ["O", 0.3368, 0.3563, 0.3452], ["O", 0.7043, 0.5198, 0.5185], ["O", 0.6323, 0.2556, 0.4796], ["O", 0.567, 0.2863, 0.0289], ["O", 0.805, 0.8001, 0.7337], ["O", 0.1468, 0.2011, 0.2597], ["Zn", 0.1688, 0.3602, 0.2922], ["P", 0.2572, 0.6018, 0.5329], ["O", 0.3014, 0.4928, 0.5792], ["O", 0.6972, 0.6552, 0.8426], ["O", 0.1749, 0.4593, 0.1725], ["O", 0.5351, 0.4629, 0.9212], ["O", 0.173, 0.264, 0.9269], ["O", 0.7498, 0.9636, 0.0538], ["Zn", 0.5933, 0.3322, 0.6062], ["O", 0.8554, 0.1726, 0.2956], ["O", 0.0818, 0.0105, 0.5911], ["O", 0.5418, 0.1437, 0.3223], ["Zn", 0.4256, 0.1522, 0.6504], ["P", 0.7547, 0.6818, 0.7382], ["O", 0.3883, 0.25, 0.1313], ["O", 0.4817, 0.6923, 0.9838], ["P", 0.6299, 0.1156, 0.7677], ["O", 0.6545, 0.6794, 0.6412], ["O", 0.9337, 0.2607, 0.8506], ["O", 0.1251, 0.9918, 0.2881], ["O", 0.9389, 0.1571, 0.5425], ["O", 0.7378, 0.5136, 0.2786], ["P", 0.0542, 0.4676, 0.5079], ["P", 0.2752, 0.3374, 0.9133], ["O", 0.382, 0.2611, 0.9308], ["Zn", 0.0516, 0.1608, 0.8703], ["P", 0.6205, 0.4044, 0.9883], ["P", 0.8479, 0.263, 0.2094], ["P", 0.1999, 0.0381, 0.5468], ["O", 0.4237, 0.3103, 0.6179], ["O", 0.9148, 0.8496, 0.3392], ["O", 0.479, 0.8597, 0.3986], ["Zn", 0.3418, 0.3591, 0.4969], ["P", 0.1449, 0.9018, 0.1976], ["O", 0.5358, 0.8966, 0.9469], ["O", 0.1678, 0.1228, 0.4461], ["Zn", 0.3389, 0.7189, 0.1782], ["O", 0.7294, 0.78, 0.4185], ["O", 0.2904, 0.6349, 0.422], ["O", 0.5705, 0.4819, 0.6635], ["O", 0.853, 0.9353, 0.5063], ["O", 0.0743, 0.1902, 0.7004], ["P", 0.3313, 0.7063, 0.7409], ["Zn", 0.4486, 0.7045, 0.3986], ["O", 0.6393, 0.2327, 0.7192], ["O", 0.273, 0.9749, 0.9178], ["O", 0.8345, 0.5934, 0.7075], ["Zn", 0.6282, 0.9008, 0.3831], ["O", 0.9284, 0.0352, 0.7152], ["O", 0.2715, 0.1018, 0.6293], ["Zn", 0.8982, 0.5086, 0.2922], ["Zn", 0.6218, 0.038, 0.9959], ["O", 0.6756, 0.0538, 0.449], ["O", 0.6741, 0.0238, 0.7006], ["O", 0.4209, 0.6184, 0.7555], ["O", 0.7281, 0.3828, 0.94], ["O", 0.2601, 0.6234, 0.0682], ["O", 0.2267, 0.6711, 0.7973]]}, "run_times": ["r²SCAN and HSE06 on the channel's crystal in our DFT code (8 atoms): 8 s on 16 vCPUs (Intel Xeon).", "melt, quench and vibrations of the glass with PET-MAD, 6 runs (121 atoms): 2,062 to 3,114 s each on 4 vCPUs (AMD EPYC).", "r²SCAN relaxation of the glass in our DFT code, 6 runs (121 atoms): 176 to 872 s each on 16 vCPUs (AMD EPYC, Intel Xeon).", "levels of the glass in our DFT code, once with HSE06 and twice with dielectric-dependent PBE0, 6 runs (121 atoms): 403 to 931 s each on 16 vCPUs (AMD EPYC, Intel Xeon).", "melt and quench of the insulator on the channel with PET-MAD, 10 runs (290 atoms): 1,083 to 2,043 s each on 16 vCPUs (AMD EPYC, Intel Xeon).", "r²SCAN relaxation of the stack in our DFT code, 10 runs (386 atoms): 323 to 937 s each on 16 vCPUs (Intel Xeon)."]}